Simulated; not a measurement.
{"series": "Responses to fields and strains: ZrO2 with 2n La on cation sites and n anion vacancies, in a cell of 32 formula units, with the dopants filling adjacent cation planes in turn, normal to the polar phase's c axis, stress-free", "what_changes": "the number n", "about": "These values are gathered from the members' own records, and the series may have further members that aren't given here. A pair of members is compared in the methods that have both. The methods disagree on it if two put it in opposite orders, each by more than any stated margin, and it's otherwise too close to tell if one is within that margin. Signs are counted likewise. A percentage is null where the mean size is within the margin. Agreement between methods doesn't show that they're right.", "quantities": [{"quantity": "the polar phase's mean static permittivity", "methods_and_checks": ["DFT, for one domain at 0 K, from structures that the learned potential PET-MAD proposed. Each functional has its own relaxations. Against measurements, the static permittivity of stress-free cells in r²SCAN+rVV10 had errors of −31 to +145% (8 values) in HfO2 and its alloys and −11 to +27% (6 values) in ZrO2 and its alloys."], "members": [{"member": "n = 0 (Zr32O64)", "r²SCAN+rVV10": 25.0, "r²SCAN": 25.8, "PBEsol": 26.4, "LDA": 24.5, "HSE06": 24.8}, {"member": "n = 1 (Zr30La2O63)", "r²SCAN+rVV10": 26.4, "r²SCAN": 27.4, "PBEsol": 27.9, "LDA": 26.1, "HSE06": 26.6}, {"member": "n = 2 (Zr28La4O62)", "note": "No value in r²SCAN+rVV10. It distorted past our own limits for counting it as that phase, or changed its variant."}], "agreement": {"margin": 0.3, "all methods": {"on_each_member's_sign": {"agree": 2, "disagree": 0}, "on_each_pair's_order": {"agree": 1, "disagree": 0}}, "r²SCAN against r²SCAN+rVV10": {"on_each_member's_sign": {"agree": 2, "disagree": 0}, "on_each_pair's_order": {"agree": 1, "disagree": 0}, "mean_difference": 0.9, "mean_absolute_difference_as_percent_of_the_mean_size": 3.5, "mean_absolute_difference_in_changes_between_members_as_percent_of_their_mean_size": 14.3}, "PBEsol against r²SCAN+rVV10": {"on_each_member's_sign": {"agree": 2, "disagree": 0}, "on_each_pair's_order": {"agree": 1, "disagree": 0}, "mean_difference": 1.45, "mean_absolute_difference_as_percent_of_the_mean_size": 5.6, "mean_absolute_difference_in_changes_between_members_as_percent_of_their_mean_size": 7.1}, "LDA against r²SCAN+rVV10": {"on_each_member's_sign": {"agree": 2, "disagree": 0}, "on_each_pair's_order": {"agree": 1, "disagree": 0}, "mean_difference": -0.4, "mean_absolute_difference_as_percent_of_the_mean_size": 1.6, "mean_absolute_difference_in_changes_between_members_as_percent_of_their_mean_size": 14.3}, "HSE06 against r²SCAN+rVV10": {"on_each_member's_sign": {"agree": 2, "disagree": 0}, "on_each_pair's_order": {"agree": 1, "disagree": 0}, "mean_difference": 0.0, "mean_absolute_difference_as_percent_of_the_mean_size": 0.8, "mean_absolute_difference_in_changes_between_members_as_percent_of_their_mean_size": 28.6}}}, {"quantity": "the polar phase's e33, in C/m²", "methods_and_checks": ["DFT, for one domain at 0 K, from structures that the learned potential PET-MAD proposed. Each functional has its own relaxations. Signs are for an axis along the polarisation, as counted from the fluorite structure. This quantity wasn't checked against measurements in HfO2 or ZrO2."], "members": [{"member": "n = 0 (Zr32O64)", "r²SCAN+rVV10": -1.66, "r²SCAN": -1.48, "PBEsol": -1.56, "LDA": -1.78, "HSE06": -1.41}, {"member": "n = 1 (Zr30La2O63)", "r²SCAN+rVV10": -1.8, "r²SCAN": -1.62, "PBEsol": -1.68, "LDA": -1.98, "HSE06": -1.48}, {"member": "n = 2 (Zr28La4O62)", "note": "No value in r²SCAN+rVV10. It distorted past our own limits for counting it as that phase, or changed its variant."}], "agreement": {"margin": 0.015, "all methods": {"on_each_member's_sign": {"agree": 2, "disagree": 0}, "on_each_pair's_order": {"agree": 1, "disagree": 0}}, "r²SCAN against r²SCAN+rVV10": {"on_each_member's_sign": {"agree": 2, "disagree": 0}, "on_each_pair's_order": {"agree": 1, "disagree": 0}, "mean_difference": 0.18, "mean_absolute_difference_as_percent_of_the_mean_size": 10.4, "mean_absolute_difference_in_changes_between_members_as_percent_of_their_mean_size": 0.0}, "PBEsol against r²SCAN+rVV10": {"on_each_member's_sign": {"agree": 2, "disagree": 0}, "on_each_pair's_order": {"agree": 1, "disagree": 0}, "mean_difference": 0.11, "mean_absolute_difference_as_percent_of_the_mean_size": 6.4, "mean_absolute_difference_in_changes_between_members_as_percent_of_their_mean_size": 14.3}, "LDA against r²SCAN+rVV10": {"on_each_member's_sign": {"agree": 2, "disagree": 0}, "on_each_pair's_order": {"agree": 1, "disagree": 0}, "mean_difference": -0.15, "mean_absolute_difference_as_percent_of_the_mean_size": 8.7, "mean_absolute_difference_in_changes_between_members_as_percent_of_their_mean_size": 42.9}, "HSE06 against r²SCAN+rVV10": {"on_each_member's_sign": {"agree": 2, "disagree": 0}, "on_each_pair's_order": {"agree": 1, "disagree": 0}, "mean_difference": 0.285, "mean_absolute_difference_as_percent_of_the_mean_size": 16.5, "mean_absolute_difference_in_changes_between_members_as_percent_of_their_mean_size": 50.0}}}, {"quantity": "the polar phase's d33 with its plane clamped, in pm/V", "methods_and_checks": ["DFT, for one domain at 0 K, from structures that the learned potential PET-MAD proposed. Each functional has its own relaxations. Signs are for an axis along the polarisation, as counted from the fluorite structure. This quantity wasn't checked against measurements in HfO2 or ZrO2."], "members": [{"member": "n = 0 (Zr32O64)", "r²SCAN+rVV10": -4.43, "r²SCAN": -3.9, "PBEsol": -4.29, "LDA": -4.76, "HSE06": -3.56}, {"member": "n = 1 (Zr30La2O63)", "r²SCAN+rVV10": -5.56, "r²SCAN": -4.79, "PBEsol": -5.17, "LDA": -6.03, "HSE06": -4.13}, {"member": "n = 2 (Zr28La4O62)", "note": "No value in r²SCAN+rVV10. It distorted past our own limits for counting it as that phase, or changed its variant."}], "agreement": {"margin": 0.05, "all methods": {"on_each_member's_sign": {"agree": 2, "disagree": 0}, "on_each_pair's_order": {"agree": 1, "disagree": 0}}, "r²SCAN against r²SCAN+rVV10": {"on_each_member's_sign": {"agree": 2, "disagree": 0}, "on_each_pair's_order": {"agree": 1, "disagree": 0}, "mean_difference": 0.65, "mean_absolute_difference_as_percent_of_the_mean_size": 13.0, "mean_absolute_difference_in_changes_between_members_as_percent_of_their_mean_size": 21.2}, "PBEsol against r²SCAN+rVV10": {"on_each_member's_sign": {"agree": 2, "disagree": 0}, "on_each_pair's_order": {"agree": 1, "disagree": 0}, "mean_difference": 0.265, "mean_absolute_difference_as_percent_of_the_mean_size": 5.3, "mean_absolute_difference_in_changes_between_members_as_percent_of_their_mean_size": 22.1}, "LDA against r²SCAN+rVV10": {"on_each_member's_sign": {"agree": 2, "disagree": 0}, "on_each_pair's_order": {"agree": 1, "disagree": 0}, "mean_difference": -0.4, "mean_absolute_difference_as_percent_of_the_mean_size": 8.0, "mean_absolute_difference_in_changes_between_members_as_percent_of_their_mean_size": 12.4}, "HSE06 against r²SCAN+rVV10": {"on_each_member's_sign": {"agree": 2, "disagree": 0}, "on_each_pair's_order": {"agree": 1, "disagree": 0}, "mean_difference": 1.15, "mean_absolute_difference_as_percent_of_the_mean_size": 23.0, "mean_absolute_difference_in_changes_between_members_as_percent_of_their_mean_size": 49.6}}}, {"quantity": "the tetragonal phase's mean static permittivity", "methods_and_checks": ["DFT, for one domain at 0 K, from structures that the learned potential PET-MAD proposed. Each functional has its own relaxations. Against measurements, the static permittivity of stress-free cells in r²SCAN+rVV10 had errors of −31 to +145% (8 values) in HfO2 and its alloys and −11 to +27% (6 values) in ZrO2 and its alloys."], "members": [{"member": "n = 0 (Zr32O64)", "r²SCAN+rVV10": 48.7, "r²SCAN": 56.8, "PBEsol": 51.5, "LDA": 40.2, "HSE06": 52.3}, {"member": "n = 1 (Zr30La2O63)", "r²SCAN+rVV10": 41.4, "r²SCAN": 48.7, "PBEsol": 43.2, "LDA": 34.9, "HSE06": 45.3}, {"member": "n = 2 (Zr28La4O62)", "note": "In every method the tetragonal cell has distorted with the cell's own period, and only 43 to 52% of the Hf and Zr that could have eight bonds keep them. That can halve its permittivity.", "r²SCAN+rVV10": 33.9, "r²SCAN": 39.6, "PBEsol": 34.6, "LDA": 30.9, "HSE06": 44.4}], "agreement": {"margin": 0.4, "all methods": {"on_each_member's_sign": {"agree": 3, "disagree": 0}, "on_each_pair's_order": {"agree": 3, "disagree": 0}}, "r²SCAN against r²SCAN+rVV10": {"on_each_member's_sign": {"agree": 3, "disagree": 0}, "on_each_pair's_order": {"agree": 3, "disagree": 0}, "mean_difference": 7.03, "mean_absolute_difference_as_percent_of_the_mean_size": 17.0, "mean_absolute_difference_in_changes_between_members_as_percent_of_their_mean_size": 16.2}, "PBEsol against r²SCAN+rVV10": {"on_each_member's_sign": {"agree": 3, "disagree": 0}, "on_each_pair's_order": {"agree": 3, "disagree": 0}, "mean_difference": 1.77, "mean_absolute_difference_as_percent_of_the_mean_size": 4.3, "mean_absolute_difference_in_changes_between_members_as_percent_of_their_mean_size": 14.2}, "LDA against r²SCAN+rVV10": {"on_each_member's_sign": {"agree": 3, "disagree": 0}, "on_each_pair's_order": {"agree": 3, "disagree": 0}, "mean_difference": -6.0, "mean_absolute_difference_as_percent_of_the_mean_size": 14.5, "mean_absolute_difference_in_changes_between_members_as_percent_of_their_mean_size": 37.2}, "HSE06 against r²SCAN+rVV10": {"on_each_member's_sign": {"agree": 3, "disagree": 0}, "on_each_pair's_order": {"agree": 3, "disagree": 0}, "mean_difference": 6.0, "mean_absolute_difference_as_percent_of_the_mean_size": 14.5, "mean_absolute_difference_in_changes_between_members_as_percent_of_their_mean_size": 46.6}}}, {"quantity": "the monoclinic phase's mean static permittivity", "methods_and_checks": ["DFT, for one domain at 0 K, from structures that the learned potential PET-MAD proposed. Each functional has its own relaxations. Against measurements, the static permittivity of stress-free cells in r²SCAN+rVV10 had errors of −31 to +145% (8 values) in HfO2 and its alloys and −11 to +27% (6 values) in ZrO2 and its alloys."], "members": [{"member": "n = 0 (Zr32O64)", "r²SCAN+rVV10": 19.8, "r²SCAN": 20.1, "PBEsol": 20.6, "LDA": 19.5, "HSE06": 19.2}, {"member": "n = 1 (Zr30La2O63)", "r²SCAN+rVV10": 20.3, "r²SCAN": 20.8, "PBEsol": 21.2, "LDA": 19.9, "HSE06": 20.2}, {"member": "n = 2 (Zr28La4O62)", "r²SCAN+rVV10": 22.0, "r²SCAN": 22.8, "PBEsol": 23.4, "LDA": 21.8, "HSE06": 21.9}], "agreement": {"margin": 0.2, "all methods": {"on_each_member's_sign": {"agree": 3, "disagree": 0}, "on_each_pair's_order": {"agree": 3, "disagree": 0}}, "r²SCAN against r²SCAN+rVV10": {"on_each_member's_sign": {"agree": 3, "disagree": 0}, "on_each_pair's_order": {"agree": 3, "disagree": 0}, "mean_difference": 0.533, "mean_absolute_difference_as_percent_of_the_mean_size": 2.6, "mean_absolute_difference_in_changes_between_members_as_percent_of_their_mean_size": 22.7}, "PBEsol against r²SCAN+rVV10": {"on_each_member's_sign": {"agree": 3, "disagree": 0}, "on_each_pair's_order": {"agree": 3, "disagree": 0}, "mean_difference": 1.03, "mean_absolute_difference_as_percent_of_the_mean_size": 5.0, "mean_absolute_difference_in_changes_between_members_as_percent_of_their_mean_size": 27.3}, "LDA against r²SCAN+rVV10": {"on_each_member's_sign": {"agree": 3, "disagree": 0}, "on_each_pair's_order": {"agree": 3, "disagree": 0}, "mean_difference": -0.3, "mean_absolute_difference_as_percent_of_the_mean_size": 1.4, "mean_absolute_difference_in_changes_between_members_as_percent_of_their_mean_size": 9.1}, "HSE06 against r²SCAN+rVV10": {"on_each_member's_sign": {"agree": 3, "disagree": 0}, "on_each_pair's_order": {"agree": 3, "disagree": 0}, "mean_difference": -0.267, "mean_absolute_difference_as_percent_of_the_mean_size": 1.3, "mean_absolute_difference_in_changes_between_members_as_percent_of_their_mean_size": 22.7}}}]}